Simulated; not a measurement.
{"formula": "Fe2AlSi", "space_group": "Fm-3m", "property": "magnetic ground state among collinear orders", "method": {"name": "r²SCAN", "program": "dft", "known_error": "On metals of V to Ni other than oxides and halides in our tests, it told rightly whether a magnet has a net moment or is an antiferromagnet in 82 of 96, made strong magnets' net moments 14% too large on average, and gave moments to 13 of 22 that have no magnetic order. Its competing phases and elements may have used any of our builds. Put on one zero, their energies agreed within 0.13 meV per atom in nine of ten, but about one magnetic run in fifty ended in another state."}, "notes": ["The moments are spins alone, and a site's is that within a sphere whose radius is about 0.4 of its atom's shortest bond.", "Moments that are too large can reverse the polarisation's sign, as they do in iron.", "r²SCAN puts the magnetic metals Cr, Fe and Co too low in energy beside many of their compounds, so one that has been made can seem unstable, most of all where that element is among its competing phases.", "In our tests r²SCAN made most magnetic metals' net moments too large, a few by over half. A weak moment can be several times too large, and even a large one may not be real."], "caution": "Some of these results are doubtful; see the notes after them.", "structure": {"cell": {"a": 5.55}, "sites": [["Fe", "8c", 0.25, 0.25, 0.25], ["Al", "4a", 0, 0, 0], ["Si", "4b", 0.5, 0.5, 0.5]], "relaxed_in": "r²SCAN", "starting_structure": "a calculated one from the Alexandria database"}, "values": {"magnetic_order": "ferromagnetic", "kind_of_order_is_decided_in_this_method": false, "net_moment_μB_per_formula_unit": 0.36, "magnetisation_T": 0.097, "site_moments_μB": {"Fe": 0.2}, "spin_polarisation_at_fermi_level_percent": -54, "list_of_orders": [{"order": "parallel spins", "energy_meV_per_magnetic_atom": 0}, {"order": "no moments", "energy_meV_per_magnetic_atom": 3.2}]}, "ground_state": {"method": "r²SCAN", "program": "dft", "energy_above_hull_meV_per_atom": 33}, "notes_on_the_results": {"notes": ["By their coarse meshes of k-points, the list's energies can be several meV off.", "The polarisation is averaged over about 0.1 eV, and is negative since it favours the minority spin.", "The magnetic order is undecided, since the lowest states are too close to rank with confidence. One of them has no moments, and the values are for another. DFT often gives a metal weak moments that the real one lacks, so this one's may not be real.", "This is the lowest state found from 12 collinear starts. The list's distances and energies, per Fe, are from rougher runs with fewer k-points, on the structure relaxed from parallel spins. With the two compared states relaxed and with the full k-points, the best other state lies 2.9 meV per Fe higher."]}}